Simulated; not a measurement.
{"formula": "KAgPuTe3", "space_group": "Cmcm", "property": "magnetic ground state among collinear orders", "method": {"name": "r²SCAN+rVV10", "program": "dft", "known_error": "On compounds of Ce, Yb and the actinides in our tests, it told rightly whether a magnet has a net moment or is an antiferromagnet in 29 of 41, and gave moments to 30 of 43 that have no magnetic order."}, "notes": ["The moments are spins alone, and a site's is that within a sphere whose radius is about 0.4 of its atom's shortest bond.", "A label such as Te1 counts that element's sites, in the structure's order.", "The values with spin–orbit coupling rest on a further run, with no atom moved and the spins started along c. All the others leave it out. A small change in an actinide's spin doesn't show that the coupling matters little.", "A partly filled 5f shell has several states in r²SCAN, and a calculation can end in one that is up to 0.1 eV per atom above the lowest, with another gap and another ranking of the magnetic orders.", "The moments on plutonium are the spins alone, without the orbital moment, which opposes the spin and is usually as large or larger. The real moments on plutonium, and their order, may be quite different, or they may vanish. With five 5f electrons plutonium's real moment is about 1 μB at most, and with six it is zero, so a larger spin here doesn't mean a larger real moment.", "The ground state's band edges weren't searched for again with spin–orbit coupling, so its gap with that may be too wide. The ground state's two gaps alone don't show whether spin–orbit coupling has inverted the bands."], "caution": "Some of these results are doubtful; see the notes after them.", "structure": {"cell": {"a": 4.478, "b": 15.184, "c": 11.454}, "sites": [["K", "4c", 0, 0.2452, 0.25], ["Ag", "4c", 0, 0.5364, 0.25], ["Pu", "4a", 0, 0, 0], ["Te", "4c", 0, 0.925, 0.25], ["Te", "8f", 0, 0.3658, 0.5473]], "relaxed_in": "r²SCAN+rVV10", "starting_structure": "a calculated one from the Open Quantum Materials Database"}, "values": {"magnetic_order": "antiferromagnetic", "kind_of_order_is_decided_in_this_method": true, "net_moment_μB_per_formula_unit": 0.0, "site_moments_μB": {"Ag": [0.06, -0.06], "Pu": [4.59, -4.59], "Te1": [0.13, -0.13], "Te2": [0.13, -0.13]}, "with_spin_orbit": {"sizes_of_spin_moments_μB": {"Pu": 4.37}}, "without_it_on_the_same_k_points": {"sizes_of_spin_moments_μB": {"Pu": 4.59}}, "list_of_orders": [{"order": "the ground state's order (spins opposed in none of the Pu–Pu pairs at 4.48 Å, none at 5.73 Å and all at 7.92 Å)", "energy_meV_per_magnetic_atom": -6.7}, {"order": "spins opposed in none of the Pu–Pu pairs at 4.48 Å, half at 5.73 Å and all at 7.92 Å", "energy_meV_per_magnetic_atom": -2.9}, {"order": "spins opposed in all of the Pu–Pu pairs at 4.48 Å, none at 5.73 Å and half at 7.92 Å", "energy_meV_per_magnetic_atom": -0.7}, {"order": "parallel spins", "energy_meV_per_magnetic_atom": 0}]}, "ground_state": {"method": "r²SCAN+rVV10", "program": "dft", "energy_above_hull_meV_per_atom": 13}, "notes_on_the_results": {"notes": ["By their coarse meshes of k-points, the list's energies can be several meV off.", "Spins are parallel out to 7.27 Å, and opposed in all of the Pu–Pu pairs at 7.92 Å and in none at 8.96 Å. The spins form alternating (010) layers, 7.6 Å apart.", "This is the lowest state found from nine collinear starts. The list's distances and energies, per Pu, are from rougher runs with fewer k-points, on the structure relaxed from parallel spins. With the full k-points, and relaxed only where that promised a gain, this state lies 6.5 meV per Pu below parallel spins. Relaxing this order promised next to no gain, so its structure is the one to which the parallel start relaxed. The list leaves out further states, from +2.0 up.", "In r²SCAN+rVV10, a gap as narrow as this crystal's is often half the real one, or less."]}}